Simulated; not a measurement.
{"series": "HI* + O* → OH* + I*, on the clean faces of conductors", "what_changes": "the face", "about": "These values are gathered from the members' own records, and the series may have further members that aren't given here. A pair of members is compared in the methods that have both. The methods disagree on it if two put it in opposite orders, each by more than any stated margin, and it's otherwise too close to tell if one is within that margin. Signs are counted likewise. A percentage is null where the mean size is within the margin. Agreement between methods doesn't show that they're right.", "quantities": [{"quantity": "the reaction's energy, in eV", "methods_and_checks": ["Plane-wave PAW DFT. rev-vdW-DF2 made the structures and vibrations, from starts that learned potentials proposed, and r²SCAN+rVV10, optB88-vdW and RPBE are single points on those structures. optB88-vdW is close kin to rev-vdW-DF2, so their agreement shows little, and RPBE has no dispersion, so it binds large fragments too weakly. A star marks what is adsorbed. Each fragment is alone in its cell on a clean face, where a film that grows is crowded and rough. Energies are electronic, with no zero-point energy unless they say so. Against 9 binding energies of H, O and small molecules on Ru, Rh and Ir, derived from measurements, the mean absolute error was 0.33 eV (29% of the mean size) in rev-vdW-DF2, 0.49 (43%) in r²SCAN+rVV10, 0.33 (29%) in optB88-vdW and 0.29 (25%) in RPBE. In rev-vdW-DF2, all of them were too strong. RPBE's error is mostly that of NH₃ and two alkanes, which it binds too weakly or not at all. In rev-vdW-DF2, 7 differences between them of over 0.2 eV (0.61 on average) were 25% off, and 100% had the right sign. So rev-vdW-DF2 missed our pass mark (0.2 eV and 25%, with differences under 50% off and 85% right in sign). Trends between faces are barely tested. No measured case had a halogen, a precursor or a large ligand, or was on Mo or a compound."], "members": [{"member": "Al₃Sc(111)", "rev-vdW-DF2": -0.71, "r²SCAN+rVV10": -0.83, "optB88-vdW": -0.64, "RPBE": -0.66}, {"member": "Al₃Ta(110)", "rev-vdW-DF2": -1.35, "r²SCAN+rVV10": -1.46, "optB88-vdW": -1.29, "RPBE": -1.48}, {"member": "Al₃Ti(110)", "rev-vdW-DF2": -0.71, "r²SCAN+rVV10": -0.85, "optB88-vdW": -0.64, "RPBE": -0.85}, {"member": "Co(0001)", "rev-vdW-DF2": -1.77, "r²SCAN+rVV10": -2.15, "optB88-vdW": -1.76, "RPBE": -1.75}, {"member": "CoAl(110)", "rev-vdW-DF2": -1.61, "r²SCAN+rVV10": -1.87, "optB88-vdW": -1.51, "RPBE": -1.51}, {"member": "CoSi(100)", "note": "OH* has a moment, but r²SCAN+rVV10 would make the whole slab a magnet. So that method ran without spin, and its energy includes rev-vdW-DF2's change with spin, of -0.00 eV.", "rev-vdW-DF2": -1.22, "r²SCAN+rVV10": -1.37, "optB88-vdW": -1.17, "RPBE": -1.39}, {"member": "CoSi₂(110)", "rev-vdW-DF2": -0.69, "r²SCAN+rVV10": -0.88, "optB88-vdW": -0.57, "RPBE": -0.55}, {"member": "CoSi₂(111)", "rev-vdW-DF2": -1.67, "r²SCAN+rVV10": -1.96, "optB88-vdW": -1.56, "RPBE": -1.56}, {"member": "CsCl-type RuSi(110)", "rev-vdW-DF2": -1.21, "r²SCAN+rVV10": -1.14, "optB88-vdW": -1.31, "RPBE": -1.47}, {"member": "Cu(111)", "rev-vdW-DF2": -2.16, "r²SCAN+rVV10": -2.44, "optB88-vdW": -2.12, "RPBE": -2.01}, {"member": "D0₂₃-ZrAl₃(110)", "rev-vdW-DF2": -1.4, "r²SCAN+rVV10": -1.6, "optB88-vdW": -1.32, "RPBE": -1.53}, {"member": "HfSi(210)", "rev-vdW-DF2": -0.57, "r²SCAN+rVV10": -0.61, "optB88-vdW": -0.63, "RPBE": -0.85}, {"member": "IrAl(110)", "rev-vdW-DF2": -1.4, "r²SCAN+rVV10": -1.55, "optB88-vdW": -1.31, "RPBE": -1.35}, {"member": "IrSi(011)", "rev-vdW-DF2": -2.43, "r²SCAN+rVV10": -2.68, "optB88-vdW": -2.41, "RPBE": -2.66}, {"member": "MnP-type RhSi(011)", "rev-vdW-DF2": -2.34, "r²SCAN+rVV10": -2.52, "optB88-vdW": -2.28, "RPBE": -2.33}, {"member": "Mo(110)", "rev-vdW-DF2": -1.33, "r²SCAN+rVV10": -1.49, "optB88-vdW": -1.32, "RPBE": -1.26}, {"member": "Mo(111)", "rev-vdW-DF2": -1.81, "r²SCAN+rVV10": -2.03, "optB88-vdW": -1.88, "RPBE": -2.05}, {"member": "Mo(321)", "rev-vdW-DF2": -1.69, "r²SCAN+rVV10": -1.9, "optB88-vdW": -1.69, "RPBE": -1.79}, {"member": "Mo₃Si(110)", "rev-vdW-DF2": -1.02, "r²SCAN+rVV10": -1.13, "optB88-vdW": -1.02, "RPBE": -1.23}, {"member": "Mo₅Si₃(110)", "rev-vdW-DF2": -1.28, "r²SCAN+rVV10": -1.34, "optB88-vdW": -1.31, "RPBE": -1.4}, {"member": "NbSi₂(10-12)", "note": "O* moves an atom of the slab by 0.78 Å, so it doesn't simply lie on the face as that was cut.", "rev-vdW-DF2": -1.11, "r²SCAN+rVV10": -1.32, "optB88-vdW": -0.99, "RPBE": -1.15}, {"member": "NiAl(100)", "rev-vdW-DF2": -1.99, "r²SCAN+rVV10": -2.28, "optB88-vdW": -1.91, "RPBE": -1.88}, {"member": "NiAl(110)", "rev-vdW-DF2": -1.18, "r²SCAN+rVV10": -1.41, "optB88-vdW": -1.05, "RPBE": -1.05}, {"member": "NiSi(010)", "rev-vdW-DF2": -1.11, "r²SCAN+rVV10": -1.31, "optB88-vdW": -1.03, "RPBE": -1.11}, {"member": "NiSi(111)", "rev-vdW-DF2": -1.38, "r²SCAN+rVV10": -1.56, "optB88-vdW": -1.36, "RPBE": -1.53}, {"member": "NiSi₂(111)", "rev-vdW-DF2": -2.17, "r²SCAN+rVV10": -2.5, "optB88-vdW": -2.11, "RPBE": -2.07}, {"member": "Ni₂Al₃(10-11)", "rev-vdW-DF2": -1.45, "r²SCAN+rVV10": -1.63, "optB88-vdW": -1.42, "RPBE": -1.61}, {"member": "PtSi(011)", "note": "O* moves an atom of the slab by 1.6 Å, so it doesn't simply lie on the face as that was cut.", "rev-vdW-DF2": -2.38, "r²SCAN+rVV10": -2.67, "optB88-vdW": -2.26, "RPBE": -2.47}, {"member": "Rh(111)", "rev-vdW-DF2": -1.74, "r²SCAN+rVV10": -1.98, "optB88-vdW": -1.67, "RPBE": -1.54}, {"member": "RhAl(110)", "rev-vdW-DF2": -1.47, "r²SCAN+rVV10": -1.59, "optB88-vdW": -1.38, "RPBE": -1.41}, {"member": "Ru(0001)", "rev-vdW-DF2": -1.69, "r²SCAN+rVV10": -1.84, "optB88-vdW": -1.62, "RPBE": -1.57}, {"member": "ScSi(010)", "rev-vdW-DF2": -2.27, "r²SCAN+rVV10": -2.55, "optB88-vdW": -2.27, "RPBE": -2.34}, {"member": "TaSi₂(10-12)", "note": "O* moves an atom of the slab by 0.77 Å, so it doesn't simply lie on the face as that was cut. I* moves an atom of the slab by 1.39 Å, so it doesn't simply lie on the face as that was cut.", "rev-vdW-DF2": -0.94, "r²SCAN+rVV10": -1.15, "optB88-vdW": -0.8, "RPBE": -0.7}, {"member": "Ti₅Si₃(0001)", "note": "HI* has no spin in r²SCAN+rVV10, which would make the slab a stronger magnet. Its energy includes rev-vdW-DF2's change with spin less the clean slab's, of -0.01 eV. HI* had the program's warning on its electronic state: unconfirmed state. O* has no spin in r²SCAN+rVV10, which would make the slab a stronger magnet. Its energy includes rev-vdW-DF2's change with spin less the clean slab's, of -0.02 eV. O* had the program's warning on its electronic state: unconfirmed state. O* has an atom of O sunk below the slab's outer ones, and lies 0.24 eV in rev-vdW-DF2 under its lowest pose without that. Sites under a face weren't sought, so another face's or fragment's may have been missed. I* has no spin in r²SCAN+rVV10, which would make the slab a stronger magnet. Its energy includes rev-vdW-DF2's change with spin less the clean slab's, of -0.03 eV. I* had the program's warning on its electronic state: unconfirmed state. OH* has no spin in r²SCAN+rVV10, which would make the slab a stronger magnet. Its energy includes rev-vdW-DF2's change with spin less the clean slab's, of -0.04 eV. OH* had the program's warning on its electronic state: unconfirmed state.", "rev-vdW-DF2": -0.98, "r²SCAN+rVV10": -1.17, "optB88-vdW": -0.92, "RPBE": -1.3}, {"member": "W(110)", "rev-vdW-DF2": -1.11, "r²SCAN+rVV10": -1.25, "optB88-vdW": -1.1, "RPBE": -1.05}, {"member": "ZrSi₂(021)", "rev-vdW-DF2": -1.35, "r²SCAN+rVV10": -1.65, "optB88-vdW": -1.25, "RPBE": -1.37}, {"member": "hexagonal MoSi₂(10-11)", "note": "I* moves an atom of the slab by 0.85 Å, so it doesn't simply lie on the face as that was cut.", "rev-vdW-DF2": -1.38, "r²SCAN+rVV10": -1.63, "optB88-vdW": -1.33, "RPBE": -1.08}, {"member": "tetragonal MoSi₂(110)", "rev-vdW-DF2": -0.8, "r²SCAN+rVV10": -0.86, "optB88-vdW": -0.82, "RPBE": -0.86}, {"member": "tetragonal MoSi₂(112)", "rev-vdW-DF2": -1.71, "r²SCAN+rVV10": -1.94, "optB88-vdW": -1.66, "RPBE": -1.97}, {"member": "tetragonal WSi₂(112)", "note": "O* moves distant atoms of the slab by up to 0.49 Å, so its energy may include a change of the face itself.", "rev-vdW-DF2": -1.73, "r²SCAN+rVV10": -1.86, "optB88-vdW": -1.7, "RPBE": -1.94}, {"member": "γ-TiAl(110)", "rev-vdW-DF2": -0.37, "r²SCAN+rVV10": -0.48, "optB88-vdW": -0.31, "RPBE": -0.56}, {"member": "δ-Ni₂Si(100)", "rev-vdW-DF2": -1.62, "r²SCAN+rVV10": -1.72, "optB88-vdW": -1.56, "RPBE": -1.49}, {"member": "η₂-CuAl(001)", "rev-vdW-DF2": -1.68, "r²SCAN+rVV10": -1.85, "optB88-vdW": -1.64, "RPBE": -1.69}, {"member": "θ-CuAl₂(001)", "rev-vdW-DF2": -0.76, "r²SCAN+rVV10": -1.1, "optB88-vdW": -0.67, "RPBE": -0.73}, {"member": "θ-CuAl₂(101)", "rev-vdW-DF2": -0.97, "r²SCAN+rVV10": -1.28, "optB88-vdW": -0.83, "RPBE": -1.26}], "agreement": {"margin": 0.05, "all methods but RPBE": {"on_each_member's_sign": {"agree": 45, "disagree": 0}, "on_each_pair's_order": {"agree": 853, "disagree": 24, "too_close_to_tell": 113}}, "all methods": {"on_each_member's_sign": {"agree": 45, "disagree": 0}, "on_each_pair's_order": {"agree": 794, "disagree": 79, "too_close_to_tell": 117}}, "r²SCAN+rVV10 against rev-vdW-DF2": {"on_each_member's_sign": {"agree": 45, "disagree": 0}, "on_each_pair's_order": {"agree": 884, "disagree": 7, "too_close_to_tell": 99}, "mean_difference": -0.193, "mean_absolute_difference_as_percent_of_the_mean_size": 13.8, "mean_absolute_difference_in_changes_between_members_as_percent_of_their_mean_size": 17.2}, "optB88-vdW against rev-vdW-DF2": {"on_each_member's_sign": {"agree": 45, "disagree": 0}, "on_each_pair's_order": {"agree": 890, "disagree": 3, "too_close_to_tell": 97}, "mean_difference": 0.0513, "mean_absolute_difference_as_percent_of_the_mean_size": 4.5, "mean_absolute_difference_in_changes_between_members_as_percent_of_their_mean_size": 10.5}, "RPBE against rev-vdW-DF2": {"on_each_member's_sign": {"agree": 45, "disagree": 0}, "on_each_pair's_order": {"agree": 832, "disagree": 44, "too_close_to_tell": 114}, "mean_difference": -0.0378, "mean_absolute_difference_as_percent_of_the_mean_size": 9.5, "mean_absolute_difference_in_changes_between_members_as_percent_of_their_mean_size": 31.3}}}, {"quantity": "the barrier, as the rise from the reactants to the highest of them, the top and the products, in eV", "methods_and_checks": ["Plane-wave PAW DFT. rev-vdW-DF2 made the structures and vibrations, from starts that learned potentials proposed, and r²SCAN+rVV10, optB88-vdW and RPBE are single points on those structures. optB88-vdW is close kin to rev-vdW-DF2, so their agreement shows little, and RPBE has no dispersion, so it binds large fragments too weakly. A star marks what is adsorbed. Each fragment is alone in its cell on a clean face, where a film that grows is crowded and rough. Energies are electronic, with no zero-point energy unless they say so. Against 15 barriers of small molecules on Ru, Rh, Ir and NiAl, derived from measurements (three are those of functionals that match molecular beams, one of them RPBE), the mean absolute error was 0.41 eV (46% of the mean size) in rev-vdW-DF2, 0.50 (55%) in r²SCAN+rVV10, 0.35 (39%) in optB88-vdW and 0.16 (18%) in RPBE. On average rev-vdW-DF2 put the 7 from the gas 0.56 eV (77%) too low, the 5 splittings on the surface 0.29 eV (31%) too low and the 3 recombinations 0.28 eV (22%) too high. In rev-vdW-DF2, 29 differences between them of over 0.2 eV (0.87 on average) were 58% off, and 86% had the right sign. So rev-vdW-DF2 missed our pass mark (0.2 eV and 25%, with differences under 50% off and 85% right in sign). RPBE met it. Trends between faces are barely tested. No measured case had a halogen, a precursor or a large ligand, or was on Mo or a silicide."]}]}